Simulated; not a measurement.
{"material": "I4/mmm TiAl₃(001) on I4/mmm SrGa₄(112)", "family": "joints between two conductors", "design": {"substrate": "SrGa4", "film": "TiAl3", "fit": 1}, "method": "One abrupt interface between two stoichiometric slabs in vacuum, at 0 K, with the film strained to the substrate. Indices are on the axes of each space group's standard setting. Each crystal was relaxed beforehand in r²SCAN+rVV10 in VASP. The learned potential PET-MAD ranked its faces and endings, and with D3 chose the arrangement, and but for magnetic metals and some other magnets set the film's thinning and inner displacements and each slab's far face, which DFT holds as they are. r²SCAN+rVV10 in our DFT code (PAW, 480 eV, dipole correction) relaxed up to 6 Å on each side of the interface, and the same atoms of each slab alone, for up to three pairs of endings. The values are those of the pair with the highest work of separation less the cost of its two cuts, which is the potential's less what the bare slabs gain in DFT.", "check_against_measurements": {"summary": "The works were compared with published values for 30 pairs. The 6 pairs of solid elements, whose values rest on estimated surface energies, were 0.27 J/m² off (root mean square), but the 24 of a metal on a carbide, nitride or boride, mostly measured as liquid drops and then raised by 28% (the median by which the solid metals' calculated surface energies exceed their liquids' measured surface tensions), were 1.3 J/m² too high on average, and their differences hardly beat predicting none (1.15 against 1.26 J/m²). The work functions of 41 faces, nearly all of elements, were 0.31 eV off, and 0.11 eV too low on average. Works between other compounds, and the distance, are unchecked. About a fifth of the library was added after this comparison: most of its magnets, ordered alloys and semimetals, every crystal of over 24 atoms, and those with Pr, Nd or a noble gas.", "properties": {"work of separation": {"bar": "missed, with an error in a change of 1.18 J/m², against a bar of 0.45 and 1.44 for predicting no change", "least_change_taken_as_resolved": "1.45 J/m²"}, "contact potential": {"bar": "missed, with an error in a change of 0.41 eV, against a bar of 0.30 and 0.82 for predicting no change", "least_change_taken_as_resolved": "0.45 eV"}}}, "warnings": ["Nothing tests how far the two crystals would react in time, or whether this interface could be grown. Other faces, endings or oxygen contents can give very different values."], "substrate": {"formula": "SrGa4", "space_group": "I4/mmm", "lattice_lengths_A": [4.405, 4.405, 10.643], "face": "(112)", "cells_in_the_ending": 1, "outer_planes_before_relaxing": "Ga, SrGa₂ at 0.6 Å, Ga at 1.3 Å, Ga at 2.7 Å", "on_the_relaxed_bare_face": "each element's outermost atom lies at a depth of 0.0 Å for Ga and 0.4 Å for Sr", "bare_work_function_eV": 3.83}, "film": {"formula": "TiAl3", "space_group": "I4/mmm", "lattice_lengths_A": [3.816, 3.816, 8.548], "face": "(001)", "cells_in_the_ending": 1, "outer_planes_before_relaxing": "TiAl, Al₂ at 2.1 Å", "on_the_relaxed_bare_face": "each element's outermost atom lies at a depth of 0.0 Å for Al and 0.1 Å for Ti", "note": "The lattice lengths are the unstrained crystal's, and the bare levels the strained film's.", "bare_work_function_eV": 4.29}, "fit": "5 cells of TiAl₃(001) on 2 of SrGa₄(112), with [2-10] along [1-31], in 76.8 Å² and 110 atoms; the film is strained by +3.3% and +2.2% in the plane and −1.2% along its normal", "values": {"work_of_separation_J_per_m2": 2.33, "shortest_distance_across_A": 2.65, "contact_potential_eV": 0.46}, "standard_errors": {}, "definitions": {"work_of_separation_J_per_m2": "The energy to part the interface into two relaxed slabs, with the film still strained.", "shortest_distance_across_A": "The shortest distance between an atom of the substrate and one of the film.", "contact_potential_eV": "The film's work function less the substrate's, on the bare faces that join."}, "search": ["the learned potential PET-MAD, with D3's dispersion, relaxed 32 placings of 2 pairs of endings, and has a work of separation of 2.31 J/m² for this one", "SrGa₄ ends, before relaxing and in one cell of its face, in Ga, SrGa₂ at 0.6 Å, Ga at 1.3 Å, Ga at 2.7 Å", "TiAl₃ ends, before relaxing and in one cell of its face, in TiAl, Al₂ at 2.1 Å"], "other_endings": ["in the same DFT with TiAl₃ ending in Al₂, TiAl at 2.1 Å, which ranks 0.68 J/m² behind: contact potential +0.50 eV and work of separation 1.67 J/m², with a bare work function of 4.32 eV for TiAl₃ and Al–Ga nearest across (its joined cell's furthest atom, of Ga, moved 0.52 Å)"], "bonding": "shortest distance across 2.65 Å (Ti–Ga, the film's atom first); contacts within 1.17 times their covalent radii and 0.7 Å of both atoms' shortest: Ti–Ga 14.3 per nm² at 2.65–3.07 Å, Al–Ga 9.1 per nm² at 2.74–2.83 Å, Ti–Sr 1.3 per nm² at 3.27 Å, Al–Sr 3.9 per nm² at 3.31–3.46 Å", "structure": {"cell_A": [[6.166, 6.23, 0.0], [-6.166, 6.23, 0.0], [0.0, 0.0, 38.4]], "symbols": "Ga Sr Ga Ga Ga Ga Sr Ga Ga Ga Ga Sr Ga Ga Ga Ga Sr Ga Ga Ga Ga Sr Ga Ga Ga Ga Sr Ga Ga Ga Ga Sr Ga Ga Ga Ga Sr Ga Ga Ga Ga Sr Ga Ga Ga Ga Sr Ga Ga Ga Al Al Ti Al Al Al Ti Al Al Al Ti Al Al Al Ti Al Al Al Ti Al Al Al Ti Al Al Al Ti Al Al Al Ti Al Al Al Ti Al Al Al Ti Al Al Al Ti Al Al Al Ti Al Al Al Ti Al Al Al Ti Al Al Al Ti Al", "substrate_atoms": 50, "positions_from_the_learned_potential_A": [[1.33, 3.11, 7.15], [0.04, 6.23, 7.53], [3.11, 4.88, 7.55], [-3.06, 7.58, 7.56], [-1.16, 9.35, 7.92], [-3.62, 6.23, 9.78], [1.43, 3.11, 10.38], [-1.66, 7.87, 10.21], [4.5, 4.59, 10.21], [-5.89, 6.23, 10.88], [-2.07, 9.34, 12.36], [-3.15, 6.23, 12.99], [-0.06, 10.9, 12.99], [-0.06, 7.79, 12.99], [1.94, 3.12, 13.62], [-0.49, 6.24, 15.01], [-1.58, 9.37, 15.71], [1.56, 1.62, 15.71], [1.53, 4.64, 15.65], [-2.66, 6.24, 16.36], [1.25, 3.26, 17.87], [-6.05, 6.28, 18.08], [3.38, 5.05, 18.63], [-3.22, 7.72, 18.7], [-1.05, 9.21, 18.93], [1.33, 9.34, 7.15], [-6.13, 6.23, 7.53], [-3.06, 4.88, 7.55], [3.11, 7.58, 7.56], [-1.16, 3.12, 7.92], [2.54, 6.23, 9.78], [1.43, 9.34, 10.38], [4.5, 7.87, 10.21], [-1.66, 4.59, 10.21], [0.28, 6.23, 10.88], [-2.07, 3.12, 12.36], [3.02, 6.23, 12.99], [-0.06, 4.67, 12.99], [-0.06, 1.56, 12.99], [1.94, 9.34, 13.62], [5.69, 6.27, 15.04], [-1.58, 3.14, 15.75], [1.52, 7.85, 15.66], [1.54, 10.89, 15.69], [3.46, 6.24, 16.33], [1.22, 9.42, 17.84], [0.16, 6.29, 18.05], [-2.79, 5.03, 18.71], [3.01, 7.82, 18.73], [-1.01, 3.02, 18.97], [3.9, 5.39, 31.25], [1.43, 4.15, 31.25], [3.28, 3.52, 29.26], [2.05, 6.01, 29.18], [1.43, 4.14, 27.13], [3.9, 5.39, 27.13], [2.05, 6.01, 25.03], [3.28, 3.52, 25.02], [3.89, 5.38, 22.92], [1.43, 4.12, 22.92], [0.87, 8.51, 20.75], [2.03, 5.99, 20.88], [1.43, 10.37, 31.25], [-1.04, 9.13, 31.25], [0.81, 8.5, 29.26], [-0.42, 11.0, 29.18], [-1.03, 9.13, 27.13], [1.43, 10.37, 27.13], [-0.42, 11.0, 25.03], [0.81, 8.5, 25.04], [1.42, 10.37, 22.94], [-1.03, 9.12, 22.93], [4.5, 7.28, 20.87], [-0.42, 10.99, 20.97], [-3.5, 7.88, 31.25], [0.19, 0.41, 31.25], [-4.12, 6.01, 29.26], [0.81, 2.27, 29.18], [0.2, 0.4, 27.13], [-3.5, 7.88, 27.13], [0.82, 2.28, 25.04], [-4.12, 6.02, 25.04], [-3.49, 7.88, 22.93], [0.21, 0.43, 22.94], [-0.47, 4.74, 20.9], [0.79, 2.24, 20.83], [0.2, 6.63, 31.25], [-2.27, 5.39, 31.25], [-0.42, 4.77, 29.26], [-1.65, 7.26, 29.18], [-2.27, 5.39, 27.13], [0.2, 6.64, 27.13], [-1.65, 7.26, 25.04], [-0.42, 4.77, 25.04], [0.2, 6.63, 22.94], [-2.27, 5.4, 22.96], [3.24, 3.5, 20.76], [-1.58, 7.26, 20.9], [-1.04, 2.9, 31.25], [2.66, 7.88, 31.25], [4.51, 7.26, 29.26], [-2.89, 3.52, 29.18], [2.66, 7.88, 27.13], [-1.03, 2.9, 27.13], [-2.89, 3.52, 25.04], [4.51, 7.26, 25.03], [-1.03, 2.9, 22.96], [2.66, 7.86, 22.93], [-4.05, 6.04, 20.84], [-2.9, 3.53, 21.0]], "relaxed_positions_A": [[1.33, 3.11, 7.15], [0.04, 6.23, 7.53], [3.11, 4.88, 7.55], [-3.06, 7.58, 7.56], [-1.16, 9.35, 7.92], [-3.62, 6.23, 9.78], [1.43, 3.11, 10.38], [-1.66, 7.87, 10.21], [4.5, 4.59, 10.21], [-5.89, 6.23, 10.88], [-2.07, 9.34, 12.36], [-3.15, 6.23, 12.99], [-0.06, 10.9, 12.99], [-0.06, 7.79, 12.99], [1.94, 3.12, 13.62], [-0.5, 6.22, 15.02], [-1.58, 9.36, 15.7], [1.53, 1.63, 15.72], [1.52, 4.63, 15.68], [-2.69, 6.26, 16.37], [1.26, 3.23, 17.96], [-6.07, 6.22, 18.12], [3.34, 5.02, 18.61], [-3.18, 7.64, 18.71], [-1.06, 9.22, 18.94], [1.33, 9.34, 7.15], [-6.13, 6.23, 7.53], [-3.06, 4.88, 7.55], [3.11, 7.58, 7.56], [-1.16, 3.12, 7.92], [2.54, 6.23, 9.78], [1.43, 9.34, 10.38], [4.5, 7.87, 10.21], [-1.66, 4.59, 10.21], [0.28, 6.23, 10.88], [-2.07, 3.12, 12.36], [3.02, 6.23, 12.99], [-0.06, 4.67, 12.99], [-0.06, 1.56, 12.99], [1.94, 9.34, 13.62], [5.69, 6.27, 15.06], [-1.6, 3.14, 15.75], [1.52, 7.81, 15.65], [1.54, 10.89, 15.7], [3.45, 6.22, 16.34], [1.2, 9.36, 17.82], [0.1, 6.27, 18.07], [-2.93, 4.91, 18.7], [2.97, 7.81, 18.81], [-1.05, 3.0, 19.0], [3.91, 5.39, 31.29], [1.44, 4.15, 31.29], [3.29, 3.52, 29.31], [2.06, 6.01, 29.23], [1.44, 4.14, 27.18], [3.91, 5.39, 27.17], [2.06, 6.01, 25.08], [3.29, 3.52, 25.06], [3.89, 5.39, 22.98], [1.44, 4.14, 22.97], [0.88, 8.54, 20.76], [2.04, 6.02, 20.91], [1.44, 10.37, 31.29], [-1.03, 9.13, 31.29], [0.82, 8.51, 29.31], [-0.41, 11.0, 29.23], [-1.02, 9.13, 27.18], [1.44, 10.37, 27.17], [-0.4, 10.99, 25.08], [0.83, 8.5, 25.07], [1.44, 10.38, 22.99], [-1.02, 9.11, 22.98], [4.52, 7.27, 20.91], [-0.42, 11.01, 21.05], [-3.49, 7.88, 31.29], [0.21, 0.41, 31.29], [-4.11, 6.01, 29.31], [0.82, 2.28, 29.23], [0.21, 0.41, 27.18], [-3.49, 7.88, 27.17], [0.83, 2.28, 25.09], [-4.11, 6.02, 25.08], [-3.49, 7.89, 22.97], [0.21, 0.43, 23.0], [-0.43, 4.75, 20.92], [0.8, 2.23, 20.87], [0.21, 6.64, 31.29], [-2.26, 5.39, 31.29], [-0.41, 4.77, 29.31], [-1.64, 7.26, 29.23], [-2.26, 5.39, 27.18], [0.21, 6.64, 27.17], [-1.64, 7.27, 25.08], [-0.41, 4.77, 25.08], [0.21, 6.63, 22.99], [-2.26, 5.41, 23.01], [3.23, 3.51, 20.79], [-1.57, 7.27, 20.94], [-1.02, 2.9, 31.29], [2.67, 7.89, 31.29], [4.52, 7.26, 29.31], [-2.88, 3.52, 29.23], [2.68, 7.88, 27.18], [-1.02, 2.9, 27.17], [-2.88, 3.52, 25.09], [4.53, 7.26, 25.07], [-1.01, 2.9, 23.0], [2.66, 7.87, 22.98], [-4.05, 6.04, 20.88], [-2.86, 3.53, 21.09]], "largest_force_eV_per_A": 0.018}, "run_times": ["structure search with the learned potential PET-MAD and D3 (110 atoms): 162 s on 16 vCPUs (AMD EPYC).", "r²SCAN+rVV10 relaxation of a slab in our DFT code, 5 runs (50 to 110 atoms): 32 to 226 s each on 16 vCPUs (AMD EPYC, Intel Xeon).", "r²SCAN+rVV10 single point of a slab in our DFT code, 5 runs (50 to 110 atoms): 21 to 351 s each on 16 vCPUs (AMD EPYC, Intel Xeon)."]}